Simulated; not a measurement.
{"formula": "Ba2ZnSi2O7", "space_group": "C2/c", "property": "Seebeck coefficient against doping and temperature", "of": {"carriers": "electrons"}, "method": {"name": "Boltzmann equation at a constant relaxation time, on HSE06's bands with spin–orbit coupling, as our own script fitted them to its levels and r²SCAN's", "program": "The DFT code and BoltzTraP2 26.3.1"}, "notes": ["BoltzTraP2 interpolated the bands from 115 k-points that symmetry leaves distinct, and misses further points near the edges by about 2 meV.", "Each mass is that of one parabolic band with as many electrons and the same conductivity or Seebeck coefficient.", "The values without an axis are for grains of all orientations side by side. In so low a symmetry the axes are the conductivity's principal ones, which are found anew at each doping and temperature.", "While one sign of carrier conducts, the coefficient depends on how the relaxation time changes with energy, and not on its length. The second set of values has scattering in proportion to the density of states, which in doped crystals missed measurements by more, nearly always falling short, and sometimes had the wrong sign.", "The highest power factor is sought among the dopings of 10¹⁷ to 10²¹ per cm³ that give the coefficient the carriers' own sign, and leave the Fermi level within 0.5 eV of the gap.", "Doping only moves the Fermi level in the static crystal's bands, which is crude at 10²¹ per cm³. Phonon drag and polarons are left out, and whether the crystal can be so doped or so heated isn't calculated.", "The remaining notes are on the crystal's structure and ground state.", "The gap in r²SCAN is typically 20 to 30% too narrow, by our tests."], "caution": "Some of these results are doubtful; see the notes after them.", "values": {"net_doping_per_cm3": [1e+18, 1e+19, 1e+20, 1e+21], "seebeck_coefficient_microvolt_per_K": {"300 K": [-383, -194, -59, null], "600 K": [-473, -278, -110, null], "900 K": [-527, -330, -150, null]}, "seebeck_coefficient_with_scattering_by_density_of_states_microvolt_per_K": {"300 K": [-334, -152, -37, null], "600 K": [-424, -231, -75, null], "900 K": [-476, -281, -107, null]}, "seebeck_coefficient_by_axis_microvolt_per_K": {"best conducting": {"300 K": [-383, -194, -59, null], "600 K": [-473, -279, -111, null], "900 K": [-528, -331, -152, null]}, "second": {"300 K": [-383, -194, -59, null], "600 K": [-474, -279, -111, null], "900 K": [-528, -332, -151, null]}, "third": {"300 K": [-383, -194, -59, null], "600 K": [-473, -278, -109, null], "900 K": [-525, -328, -147, null]}}, "conductivity_over_relaxation_time_1e18_per_ohm_m_s": {"300 K": [0.065, 0.65, 6.1, null], "600 K": [0.063, 0.63, 6.0, null], "900 K": [0.061, 0.61, 5.9, null]}, "conductivity_over_relaxation_time_by_axis_1e18_per_ohm_m_s": {"best conducting": {"300 K": [0.066, 0.66, 6.2, null], "600 K": [0.064, 0.64, 6.1, null], "900 K": [0.063, 0.62, 6.0, null]}, "second": {"300 K": [0.065, 0.65, 6.2, null], "600 K": [0.064, 0.63, 6.1, null], "900 K": [0.062, 0.62, 6.0, null]}, "third": {"300 K": [0.064, 0.64, 6.0, null], "600 K": [0.062, 0.62, 5.9, null], "900 K": [0.06, 0.6, 5.7, null]}}, "fermi_level_above_the_conduction_band_bottom_eV": {"300 K": [-0.05, 0.02, 0.18, null], "600 K": [-0.15, -0.03, 0.16, null], "900 K": [-0.28, -0.1, 0.14, null]}, "conductivity_mass_in_electron_masses": {"300 K": [0.43, 0.43, 0.46, null], "600 K": [0.44, 0.45, 0.47, null], "900 K": [0.46, 0.46, 0.48, null]}, "seebeck_mass_in_electron_masses": {"300 K": [0.42, 0.42, 0.43, null], "600 K": [0.43, 0.43, 0.44, null], "900 K": [0.43, 0.43, 0.44, null]}, "highest_power_factor_over_relaxation_time_1e10_W_per_m_K2_s": {"300 K": 2.7, "600 K": 7.5, "900 K": 13}, "doping_at_that_power_factor_per_cm3": {"300 K": 3e+19, "600 K": 7e+19, "900 K": 1e+20}, "seebeck_coefficient_at_that_power_factor_microvolt_per_K": {"300 K": -129, "600 K": -131, "900 K": -137}, "gap_of_these_bands_eV": 5.91}, "structure": {"cell": {"a": 8.44, "b": 10.74, "c": 8.448, "beta": 111.07}, "sites": [["Ba", "8f", 0.2263, 0.0424, 0.4738], ["Zn", "4e", 0, 0.7416, 0.25], ["Si", "8f", 0.1141, 0.2816, 0.1371], ["O", "4e", 0, 0.3333, 0.25], ["O", "8f", 0.0286, 0.3525, 0.9555], ["O", "8f", 0.1093, 0.1323, 0.1322], ["O", "8f", 0.199, 0.1573, 0.7649]], "relaxed_in": "r²SCAN", "starting_structure": "a measured one from the Crystallography Open Database"}, "ground_state": {"method": "r²SCAN", "program": "dft", "energy_above_hull_meV_per_atom": 0, "magnetic_order": "none"}, "notes_on_the_results": {"notes": ["The bands are r²SCAN's, corrected by a fit to HSE06's own levels at 38 k-points. Near the edges the fit misses a point that is left out of it by about 5 meV, on average.", "The bands have a gap of 5.91 eV, against a gap of 4.77 eV in r²SCAN with spin–orbit coupling.", "Within 0.3 eV of their bottom, the conduction bands have minima at Γ (one valley).", "A null Seebeck coefficient at one doping is where the Fermi level would lie over 0.5 eV beyond the gap, which wasn't calculated."], "on_the_method": {"known_error": "In our only tests with gaps over 1 eV in r²SCAN, on three oxides and TiCoSb, whose gaps reach 2.2 eV, it fell short of all 14 measured coefficients, typically by a third."}}, "run_times": {"this_property": ["r²SCAN+SOC single point with band energies, 5 runs (24 atoms, 30 k-points): from 18 s (bands at 4 k-points) to 68 s (bands at 84 k-points) on 16 vCPUs (AMD EPYC), summing to 3.4 min.", "Gaussian-process model of a hybrid's correction to the bands, 3 runs: 2 to 3 s each on 4 vCPUs (AMD EPYC), summing to 7 s.", "HSE06+SOC single point with band energies, 4 runs (24 atoms, 18 k-points, light settings): from 2.0 min to 2.4 min (both of those: bands at 9 k-points) on 32 vCPUs (AMD EPYC), summing to 8.6 min.", "BoltzTraP2, band interpolation and Boltzmann transport (24 atoms, 19 bands, 115 irreducible k-points): 10 s on 4 vCPUs (AMD EPYC).", "BoltzTraP2, band interpolation and search for valleys (24 atoms, 19 bands, 115 irreducible k-points): 4 s on 4 vCPUs (AMD EPYC).", "Together these used 5.5 vCPU-hours."]}}